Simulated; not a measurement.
{"formula": "C16H12NiO12", "space_group": "P-1", "property": "electronic permittivity and Born charges", "method": {"name": "HSE06 perturbation theory, with the ions held, on the structure from r²SCAN+rVV10, in its magnetic order", "program": "dft", "known_error": "In our tests of HSE06 on 15 magnetic insulators, beside four in which it gave no value or didn't finish, the electronic permittivity was typically 6% from the measured one, and no crystal's mean error was much over 10%, except in two compounds of Eu, whose values were 20 and 51% too high, but no tested crystal was molecular or hydrogen-bonded or was made of layers or chains."}, "notes": ["The indices and the reflectance, at normal incidence, hold well below the gap and above the vibrations, and the polarisability is by Clausius and Mossotti's relation. A single permittivity is a mean over directions, and the single index and the reflectance follow from the mean electronic permittivity. The principal indices are listed lowest first, and the birefringence is their spread.", "Tensors have x along a and y in the plane of a and b, and a Born tensor is that of the atom at its site's listed position, with a row for each direction of the field. An element's sites are numbered in the structure's order.", "The structure's stability wasn't tested in HSE06.", "The remaining notes are on the crystal's structure and ground state.", "Without a U, the gap in r²SCAN+rVV10 of a compound with moments on an open d shell can be several times too narrow.", "r²SCAN+rVV10 can choose the wrong magnetic order, or give one to a crystal that really has none."], "caution": "The crystal's structure or ground state is in some doubt; see the notes after the results.", "values": {"electronic_permittivity": 3.1, "refractive_index": 1.76, "principal_refractive_indices": [1.492, 1.802, 1.955], "birefringence": 0.462, "reflectance_below_the_gap": 0.076, "electronic_polarisability_Å3_per_formula_unit": 35.8, "electronic_permittivity_tensor": [[2.97, 0.33, -0.69], [0.33, 3.06, 0.22], [-0.69, 0.22, 3.26]], "born_charges_e": [{"site": "Ni", "mean": 2.22, "tensor": [[1.93, 0.27, -0.49], [0.23, 1.98, -0.14], [-0.02, -0.23, 2.73]]}, {"site": "H1", "mean": 0.76, "tensor": [[1.05, 0.21, -0.56], [0.01, 0.31, 0.03], [-0.61, -0.24, 0.94]]}, {"site": "H2", "mean": 0.63, "tensor": [[0.38, -0.01, -0.15], [-0.14, 0.63, 0.4], [-0.27, 0.22, 0.88]]}, {"site": "H3", "mean": 0.64, "tensor": [[0.36, -0.11, -0.15], [0.05, 0.75, 0.45], [0.03, 0.37, 0.79]]}, {"site": "H4", "mean": 0.21, "tensor": [[0.2, 0.01, 0.01], [0.03, 0.22, 0.05], [0.01, 0.04, 0.21]]}, {"site": "H5", "mean": 0.63, "tensor": [[0.85, -0.24, -0.06], [-0.43, 0.63, -0.07], [0.09, -0.13, 0.39]]}, {"site": "H6", "mean": 0.25, "tensor": [[0.32, 0.11, 0], [0.13, 0.28, -0.03], [0.02, 0, 0.16]]}, {"site": "C1", "mean": 1.92, "tensor": [[1.37, 0.81, -0.13], [0.53, 2.65, 1.03], [-0.5, 0.79, 1.74]]}, {"site": "C2", "mean": 0.09, "tensor": [[0.15, 0.24, 0.07], [-0.04, 0.09, 0.08], [-0.19, -0.28, 0.02]]}, {"site": "C3", "mean": -0.29, "tensor": [[-0.33, -0.41, -0.05], [-0.51, -0.66, 0.07], [-0.14, -0.03, 0.11]]}, {"site": "C4", "mean": 0.36, "tensor": [[-0.11, -0.09, 0.33], [-0.18, 0.76, 0.7], [0.25, 0.68, 0.44]]}, {"site": "C5", "mean": 2.04, "tensor": [[1.51, -0.27, -1.25], [-0.11, 2.55, -0.26], [-1.19, -0.57, 2.05]]}, {"site": "C6", "mean": -0.11, "tensor": [[-0.15, -0.05, 0.02], [0.15, 0.02, -0.14], [0.37, 0.19, -0.2]]}, {"site": "C7", "mean": 0.02, "tensor": [[0.04, -0.15, -0.22], [0.09, -0.06, -0.13], [-0.13, 0.19, 0.08]]}, {"site": "C8", "mean": -0.29, "tensor": [[-0.25, 0.18, 0.33], [-0.06, -0.23, 0.08], [0.13, -0.31, -0.4]]}, {"site": "O1", "mean": -1.42, "tensor": [[-0.81, -0.45, -0.11], [-0.3, -2.13, -0.91], [0.04, -0.84, -1.31]]}, {"site": "O2", "mean": -1.59, "tensor": [[-1.41, 0.52, 0.84], [0.32, -1.74, -0.56], [0.63, -0.32, -1.64]]}, {"site": "O3", "mean": -1.21, "tensor": [[-1.13, 0.03, 0.44], [0.21, -1.08, -0.2], [0.3, 0.16, -1.41]]}, {"site": "O4", "mean": -1.14, "tensor": [[-1.08, -0.01, 0.02], [0.1, -1.08, -0.34], [-0.15, -0.26, -1.25]]}, {"site": "O5", "mean": -1.01, "tensor": [[-0.64, -0.21, 0.19], [0.29, -1.01, -0.84], [0.67, -0.38, -1.37]]}, {"site": "O6", "mean": -1.6, "tensor": [[-1.31, -0.23, 0.68], [-0.24, -1.9, 0.68], [0.67, 0.83, -1.6]]}]}, "structure": {"cell": {"a": 4.904, "b": 6.287, "c": 12.21, "alpha": 76.31, "beta": 85.35, "gamma": 85.59}, "sites": [["Ni", "1a", 0, 0, 0], ["H", "2i", 0.091, 0.6109, 0.0666], ["H", "2i", 0.1274, 0.0904, 0.1835], ["H", "2i", 0.2717, 0.6537, 0.9552], ["H", "2i", 0.3509, 0.3461, 0.2209], ["H", "2i", 0.4046, 0.0267, 0.1206], ["H", "2i", 0.4252, 0.1065, 0.6583], ["C", "2i", 0.0513, 0.7851, 0.614], ["C", "2i", 0.0982, 0.5236, 0.4538], ["C", "2i", 0.1279, 0.3952, 0.3734], ["C", "2i", 0.2625, 0.6991, 0.4428], ["C", "2i", 0.3125, 0.3239, 0.8261], ["C", "2i", 0.3235, 0.4432, 0.2836], ["C", "2i", 0.4498, 0.7542, 0.3513], ["C", "2i", 0.4797, 0.624, 0.2722], ["O", "2i", 0.0507, 0.9081, 0.6769], ["O", "2i", 0.1906, 0.482, 0.8587], ["O", "2i", 0.2332, 0.7079, 0.0236], ["O", "2i", 0.2256, 0.1077, 0.1095], ["O", "2i", 0.2388, 0.8223, 0.5223], ["O", "2i", 0.2712, 0.1222, 0.8661]], "relaxed_in": "r²SCAN+rVV10", "starting_structure": "a measured one from the Crystallography Open Database"}, "ground_state": {"method": "r²SCAN+rVV10", "program": "dft", "energy_above_hull_meV_per_atom": 132, "magnetic_order": "ferromagnetic", "kind_of_order_is_decided_in_this_method": false}, "notes_on_the_results": {"notes": ["The remaining notes are on the crystal's structure and ground state.", "Its volume ends 7% smaller than in the measured structure from which it began. The calculation leaves out thermal and zero-point expansion.", "The magnetic order is undecided, since the lowest states are too close to rank with confidence."]}, "run_times": {"this_property": ["HSE06 single point (41 atoms, 12 k-points, spin-polarised): 42 s on 16 vCPUs (AMD EPYC).", "HSE06 DFPT permittivity and Born charges with their ground state (41 atoms, 12 k-points, further k-points of its own for the field's response, spin-polarised): 5.9 min on 32 vCPUs (Intel Xeon).", "Together these used 3.3 vCPU-hours."]}}